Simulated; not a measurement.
{"formula": "Nb3Ir2Pt", "space_group": "P4/mmm", "property": "Mössbauer parameters", "of": {"nucleus": "193Ir"}, "method": {"name": "r²SCAN", "program": "dft", "known_error": "These runs use's own PAW data, which differ from the ground state's."}, "notes": ["Spin–orbit coupling is left out, which can move the gradients at and beside Ir and Pt. In our tests it moved some heavy elements' by next to nothing, and Bi's in Bi₂Se₃ by over half."], "values": {"sites": {"Ir": {"isomer_shift_mm_per_s": 1.14, "quadrupole_splitting_mm_per_s": 0.85, "Vzz_1e21_V_per_m2": 5.48, "asymmetry": 0, "Vzz_axis": "along c"}}}, "structure": {"cell": {"a": 2.841, "c": 11.862}, "sites": [["Nb", "1a", 0, 0, 0], ["Nb", "2g", 0, 0, 0.3268], ["Ir", "2h", 0.5, 0.5, 0.1659], ["Pt", "1d", 0.5, 0.5, 0.5]], "relaxed_in": "r²SCAN", "starting_structure": "a calculated one from the Alexandria database"}, "ground_state": {"method": "r²SCAN", "program": "dft", "energy_above_hull_meV_per_atom": 0, "magnetic_order": "none"}, "notes_on_the_results": {"notes": ["The parameters are for atoms at rest. Velocities are for the γ ray of 73 keV. The splitting has the sign of eQVzz, for the ground level's tabulated quadrupole moment Q of +751 mb (Stone, IAEA, INDC(NDS)-0833, 2021).", "At Ir, a coarser mesh of k-points changes the quadrupole splitting by 0.05 mm/s.", "By Löwdin's projections in the DFT code, Ir's d orbitals hold 7.89 electrons, and dxy + dx²−y² − (dxz + dyz)/2 − dz² is +0.02, with z along the axis of Vzz. These counts move charge from anions to cations, so they compare only between sites with like neighbours, and to about 0.03 electron. A positive imbalance makes Vzz more positive, but uneven p orbitals, which aren't counted, often outweigh it.", "The isomer shift is against Ir metal, from the density at the nucleus by a straight line that is fitted to the measured shifts of 7 sites. So few sites make the known error itself unsure, and five of them are complex ions, which we calculated in salts of our own choice."]}, "run_times": {"this_property": ["r²SCAN single point with electric field gradients (6 atoms, 4,000 k-points): 57 s on 4 vCPUs (Intel Xeon).", "r²SCAN single point with electric field gradients on a coarser k-mesh as a check (6 atoms, 1,936 k-points): 40 s on 4 vCPUs (Intel Xeon).", "r²SCAN single point (6 atoms, 864 k-points): 15 s on 4 vCPUs (AMD EPYC).", "Together these used 7.5 vCPU-minutes."]}}